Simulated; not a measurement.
{"formula": "YAu2Zn4", "space_group": "P4_2/mnm", "property": "relaxed structure and formation energy", "method": {"name": "r²SCAN", "program": "our DFT code", "known_error": "On alloys and other crystals with few anions or none in our tests, it missed measured formation enthalpies by 0.05 eV per atom and volumes by 1.5% on average. Its competing phases and elements may have used any of our builds. Put on one zero, their energies agreed within 0.13 meV per atom in nine of ten, but about one magnetic run in fifty ended in another state."}, "notes": ["A learned potential took the relaxation's first steps, and DFT finished it. No distortion of lower symmetry was looked for, except any that an order of spins or orbitals brings, so the crystal may be unstable against one.", "The values with spin–orbit coupling rest on a further run, with no atom moved. All the others leave it out. In our tests on six compounds, our DFT code and VASP differed by 0.01 eV per atom on average in the coupling's effect on the formation energy.", "The hull is built from a list of measured and predicted phases of these elements, in the same method. Most of those were relaxed by a learned potential and then loosely by DFT, which in a few left the potential's cell as it was.", "In our tests the cohesive energies of 22 transition metals missed by 0.4 eV per atom on average, and a compound carries its elements' errors in proportion.", "The states at the Fermi level are averaged over about 0.1 eV.", "The formation energy is relative to hcp Y (ferromagnetic in r²SCAN, unlike the real metal; the moments lower that metal by about 40 meV per Y atom), fcc Au and hcp Zn.", "Our list of phases has no other structure of this formula, so none was compared."], "structure": {"cell": {"a": 7.6, "c": 4.263}, "sites": [["Y", "2a", 0, 0, 0], ["Au", "4f", 0.2915, 0.2915, 0], ["Zn", "8i", 0.1455, 0.5971, 0]], "relaxed_in": "r²SCAN", "before_relaxation": {"source": "a calculated one from the Alexandria database", "space_group": "P4_2/mnm", "cell": {"a": 7.618, "c": 4.386}, "sites": [["Y", "2a", 0, 0, 0], ["Au", "4f", 0.2946, 0.2946, 0], ["Zn", "8i", 0.1438, 0.6013, 0]]}}, "values": {"formation_energy_eV_per_atom": -0.453, "energy_above_hull_meV_per_atom": 19, "cohesive_energy_eV_per_atom": 2.86, "band_gap_eV": 0.0, "states_at_fermi_level_per_eV_per_atom": 0.32, "unenhanced_sommerfeld_coefficient_mJ_per_K2_per_mol_of_atoms": 0.74, "density_g_per_cm3": 10.04, "volume_Å3_per_atom": 17.59, "magnetic_order": "none", "formation_energy_with_spin_orbit_eV_per_atom": -0.473, "band_gap_with_spin_orbit_eV": 0.0, "states_at_fermi_level_with_spin_orbit_per_eV_per_atom": 0.32, "dimensions_of_bonding": 3, "is_polar": false, "nearest_neighbours_Å": {"Au–Zn": 2.57, "Y–Au": 3.09}, "neighbours": {"Y": "6 Au (4 at 3.09 and 2 at 3.13 Å) and 12 Zn (4 at 3.26 and 8 at 3.51 Å)", "Au": "6 Zn (2 at 2.57 and 4 at 2.64 Å) and 3 Y (2 at 3.09 and 1 at 3.13 Å)", "Zn": "3 Au (1 at 2.57 and 2 at 2.64 Å), 6 Zn (1 at 2.66, 1 at 2.77 and 4 at 2.84 Å) and 3 Y (1 at 3.26 and 2 at 3.51 Å) [1 more Au at 3.43 Å]"}, "lowest_mixture_of_other_formulas": [{"formula": "YAu2Zn3", "space_group": "P6/mmm", "share_of_atoms": 0.743, "formation_energy_eV_per_atom": -0.538, "structure_is_from": "OQMD"}, {"formula": "Y2Au2Zn15", "space_group": "R-3m", "share_of_atoms": 0.181, "formation_energy_eV_per_atom": -0.324, "structure_is_from": "Alexandria"}, {"formula": "AuZn3", "space_group": "Pm-3n", "share_of_atoms": 0.076, "formation_energy_eV_per_atom": -0.18, "structure_is_from": "the Materials Project"}], "energy_above_that_mixture_meV_per_atom": 19}, "notes_on_the_results": {"notes": ["No lower state came from starting with parallel or opposed spins."]}, "run_times": {"relaxation_and_ground_state": ["The learned potential PET-MAD, first guess at the structure, which DFT may not use (14 atoms): 10 s on 4 vCPUs (Intel Xeon).", "Our DFT code, r²SCAN single point, 7 runs (14 atoms): from 12 s (128 k-points, light settings) to 23 s (350 k-points) on 4 vCPUs (AMD EPYC), summing to 2.2 min.", "Our DFT code, r²SCAN single point, 2 runs (28 atoms, 64 k-points, spin-polarised, light settings): 23 to 35 s each on 16 vCPUs (AMD EPYC).", "Our DFT code, r²SCAN relaxation, 2 runs (14 atoms, 5 steps): 9 s (160 k-points) and 14 s (350 k-points) on 16 vCPUs (AMD EPYC).", "Our DFT code, r²SCAN single point with band energies (14 atoms, 180 k-points, bands at 109 k-points): 14 s on 16 vCPUs (AMD EPYC).", "Our DFT code, r²SCAN single point with density of states (14 atoms, 108 k-points, 864-point k-mesh for the density of states): 12 s on 16 vCPUs (AMD EPYC).", "Our DFT code, r²SCAN+SOC single point with density of states (14 atoms, 108 k-points, 864-point k-mesh for the density of states): 33 s on 16 vCPUs (AMD EPYC).", "Together these used 47 vCPU-minutes."]}}